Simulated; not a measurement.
{"formula": "KNdS2", "space_group": "R-3m", "property": "point defect", "of": {"defect": "K vacancy"}, "method": {"name": "HSE06 supercell at one k-point, with the atoms held where r²SCAN+rVV10 left them after a search in PBEsol, and corrected for its size", "program": "VASP 6.6.1, with our DFT code for the band gap and the permittivities, and pydefect 0.10.1 for the correction"}, "notes": ["Charges from +3 to −1 were calculated, in a supercell of 48 atoms whose images lie 11.3 Å apart. There, at one mean-value k-point, away from Γ, VASP relaxed 14 defect structures with PBEsol, and then, with r²SCAN+rVV10, the best at each charge that the defect held. A relaxation stops, often at its first step in the second functional, once it is predicted to gain under 4 meV more in the first or 8 meV in the second, and that gain is counted. One that runs out of steps may have up to 50 meV left. The size correction (after Kumagai and Oba) uses a static permittivity of 7.2 to 14.5 by axis.", "Only the nearest neighbours are listed, so longer bonds may be left out.", "The remaining notes are on the crystal's structure and ground state.", "Nd is calculated as trivalent, with its 4f electrons held in the core, so their moment and levels are left out. Its PAW file is pslibrary's, regenerated with an added f projector that was set by agreement with VASP.", "The gap in r²SCAN+rVV10 is usually too narrow, but the 4f levels that are left out, above all Pr's and Tb's, can really lie inside a wide gap, and make the real one narrower still."], "caution": "Some of these results are doubtful; see the notes after them.", "structure": {"cell": {"a": 4.17, "c": 21.857}, "sites": [["K", "3a", 0, 0, 0], ["Nd", "3b", 0, 0, 0.5], ["S", "6c", 0, 0, 0.237]], "relaxed_in": "r²SCAN+rVV10", "starting_structure": "a measured one from the Crystallography Open Database"}, "values": {"host_band_gap_eV": 3.13, "stable_charges": [1, -1], "further_charges_may_be_stable": true, "transition_levels": [{"charges": "+1/-1", "above_valence_band_eV": 0.57, "below_conduction_band_eV": 2.55}]}, "ground_state": {"method": "r²SCAN+rVV10", "program": "our DFT code", "energy_above_hull_meV_per_atom": 0, "magnetic_order_without_4f_moments": "none"}, "notes_on_the_results": {"notes": ["VASP then ran HSE06 on three of the defect's structures and on the perfect cell, with the atoms held. Those are the states that were stable in r²SCAN or might become so, and the hybrid hasn't tested any other charge. The valence-band top is the perfect cell's highest level, moved by r²SCAN's step from its k-point to the true top, and the gap of 3.1 eV is HSE06's by our DFT code. The 4f electrons of Nd are held in the core, so any band edge, level or trapping that they would bring is left out.", "As the Fermi level rises through the gap, the defect's charge goes from +1 to −1. (+1/−1) lies 0.57 eV above the valence-band top and 2.55 eV below the conduction-band bottom. It takes more than one electron at once (negative U), and there the charge 0 lies 0.48 eV higher by a hydrogen-like estimate.", "Counting from the valence-band top, the study from r²SCAN+rVV10's energies, in the same gap, has (+1/−1) at 0.41 eV.", "At a charge of −1, its 6 nearest S (at first 3.20 Å away) move about 0.05 Å outwards. At a charge of +1, one S atom nearby moves 1.2 Å towards the site, and then has 1 S at 2.10 Å, while one other S atom moves 1.1 Å towards the site.", "In HSE06 some of the charge is in a band at a charge of 0, so that state is left out.", "The study in r²SCAN has these doubts, which the hybrid hasn't tested. With the Fermi level at the valence-band top, Nd on K's site and a distant vacancy of Nd together cost 2.0 eV less, so there this vacancy may turn into such a pair.", "HSE06 often makes so wide a gap too narrow, by a few tenths of an eV or, in the widest, by over 2 eV, so levels may lie further from one edge or both than is given, and one just inside the true gap may be missed.", "The remaining notes are on the crystal's structure and ground state.", "Learned potentials relaxed some other structures of this formula and put them higher, and DFT didn't calculate them, so one may still be lower."], "on_the_method": {"known_error": "This sort of defect wasn't checked systematically, but donors' levels deeper than 0.1 eV were 0.3 eV from measured ones on average, and anion vacancies' 0.5 eV."}}, "run_times": {"this_property": ["Our DFT code, r²SCAN single point, 2 runs (4 atoms): 9 s (108 k-points) and 13 s (392 k-points) on 4 vCPUs (Intel Xeon).", "Our DFT code, r²SCAN single point with band energies, 3 runs (4 atoms): from 6 s (108 k-points, bands at 8 k-points) to 12 s (196 k-points, bands at 4 k-points) on 4 vCPUs (Intel Xeon), summing to 28 s.", "Our DFT code, HSE06 single point (4 atoms, 108 k-points): 22 s on 16 vCPUs (Intel Xeon).", "Our DFT code, r²SCAN DFPT Γ-point phonons, permittivity and Born charges with their ground state (4 atoms, 108 k-points, 144-point k-mesh for the field's response in a reduced basis, 400-point k-mesh for the sum of the electric susceptibility): 4.4 min on 4 vCPUs (Intel Xeon).", "pydefect, finite-size charge corrections, 20 runs: 2 to 4 s each on 4 vCPUs, summing to 56 s.", "Its runs, timed or not, include those on the perfect crystal, and the semilocal search for the defect's structures."]}}